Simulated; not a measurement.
{"title": "Diffusion of Pt through Re, by vacancies", "series": ["Guests in Re, on the host's site", "Pt in elemental metals, on the host's site"], "method": "Plane-wave PAW DFT in our DFT code, in a neutral periodic cell of the ideal crystal, of fixed size, at 0 K, with no zero-point energy or spin–orbit coupling. The learned potential PET-OMat-S 1.0 proposed starting structures, and gives none of the values. r²SCAN relaxed them with quicker settings: a 2×2×2 k-mesh, a smearing of 0.2 eV, coarser grids, larger cores for a host's late metals, and plane waves that fade out around 390 eV. r²SCAN's energies are single points at those structures, on a 6×6×5 mesh (interpolated from a coarser one) with that cutoff at 570 eV and a search for lower electronic and magnetic states, and are extrapolated from a smearing of 0.1 eV to none. PBEsol, RPBE and optB86b-vdW gave single points on the coarse mesh, with spin only where r²SCAN has moments and with those structures stretched to each one's own lattice, and take r²SCAN's correction for the mesh.", "search": "The potential found 7 forms and tried 23 paths between them. r²SCAN then made 8 relaxations, screened the saddles that could matter by single points, and made 3 climbing-image elastic bands, from bent starts. No saddle's vibrations were calculated. The search allows one vacancy, within 5.0 Å of the guest, and at most one host atom on a wrong site, so it leaves out clusters of vacancies. This is diffusion through the perfect lattice, while in a real film grain boundaries are often much faster.", "definitions": "The migration barrier is the highest saddle of the lowest path found on which the guest can travel without end, over the defect's lowest form. The pair has to travel as a whole, so the vacancy must also get round the guest, or leave it and come back. A binding energy is positive where the two attract. The activation energies are the highest saddle over the lone guest on its site, with and without the cost of making the vacancy, and hold at low temperature while few guests are paired. But where a vacancy costs less than the binding energy, most guests on these sites are paired in equilibrium, so the one with equilibrium vacancies counts from the pair, and equals the migration barrier. Clusters aren't allowed for. A guest that prefers another sort of site has to pay that difference too. A removed host atom joins the host. A relaxation volume is by how much the defect would swell the crystal at a fixed shape (which the bulk modulus also assumes), and directions are on the conventional cell's three axes.", "known_errors": "Against measurements, the main method's activation energies were 7% off on average (0.23 eV, and at worst 32% too low, for Pt in Pt) for self-diffusion in 9 metals, and 6% off on average (0.22 eV, and at worst 17% too high, for Al in Zr) for 14 solutes in Ni, W, Ti and Zr. Differences between guests in one host were off by 0.28 eV, which is 74% of their mean size, and 10 of the 11 over 0.3 eV had the right sign. That misses our mark for the differences. The barrier wasn't checked apart from the other terms. In tests, a final mesh 1.6 times as dense moved 9 barriers by 0.01 eV on average (0.4% of their size, and 0.03 eV at most), and 21 vacancies' formation energies by 0.03 eV on average (1.4% of their size, and 0.13 eV at most). Cells of twice the size moved 14 barriers by 0.09 eV on average (3.0% of their size, and 0.39 eV at most), and 12 vacancies' formation energies by 0.07 eV on average (2.3% of their size, and 0.29 eV at most). VASP in our DFT code's place moved 7 barriers by 0.01 eV on average (0.3% of their size, and 0.02 eV at most), and 4 vacancies' formation energies by 0.01 eV on average (0.3% of their size, and 0.02 eV at most). The search can miss a lower path or form. Of 53 routes that a test searched again, twice as hard and with other potentials, 4 ended with a saddle or a resting form over 0.1 eV lower, and 2 with one that much higher, by up to 23% of the barrier. Binding energies are less sure in proportion. The denser mesh moved 7 of them by 0.03 eV on average (9% of their size, and 0.06 eV at most), and the larger cells moved 10 by 0.04 eV (10%, and 0.14 eV at most).", "host": {"name": "Re", "structure": "hexagonal close-packed", "space_group": "P6_3/mmc (194)", "r²SCAN lattice constants, Å": [2.759, 2.759, 4.46], "r²SCAN bulk modulus, GPa": 387, "supercell": "96 sites, at least 11.04 Å from their images"}, "values": {"migration barrier, eV": {"r²SCAN": 2.26, "PBEsol": 2.32, "RPBE": 2.07, "optB86b-vdW": 2.15}, "vacancy's formation energy, eV": {"r²SCAN": 3.25, "PBEsol": 3.49, "RPBE": 3.13, "optB86b-vdW": 3.34}, "activation energy with equilibrium vacancies, eV": {"r²SCAN": 5.41, "PBEsol": 5.7, "RPBE": 5.08, "optB86b-vdW": 5.37}, "binding energy of the lowest pair, eV": {"r²SCAN": 0.1, "PBEsol": 0.12, "RPBE": 0.12, "optB86b-vdW": 0.12}, "activation energy at a fixed concentration of vacancies, eV": {"r²SCAN": 2.16, "PBEsol": 2.2, "RPBE": 1.95, "optB86b-vdW": 2.03}, "r²SCAN binding energy of a pair 4.78 Å apart, partly with the quicker settings, eV": 0.03, "the path's highest hop that moves the guest": {"in which": "the guest moves 2.69 Å", "its top over the lowest pair, eV": {"r²SCAN": 2.26, "PBEsol": 2.32, "RPBE": 2.07, "optB86b-vdW": 2.15}}, "directions": "That barrier is for travel in all three dimensions.", "agreement": "r²SCAN, PBEsol, RPBE and optB86b-vdW put the migration barrier from 2.07 to 2.32 eV, a spread of 11% of r²SCAN's value."}, "rates": {"about": "Each is log₁₀ of a rate in s⁻¹, as ν exp(−E/kT) with that functional's energy. ν is 2.8 THz, the frequency in a sine-shaped well of the limiting hop's r²SCAN height, length and mass. That leaves out the entropy and the number of equivalent hops, which can add two or more decades, and an error of 0.1 eV is 0.75 decades at 400 °C.", "one pair's passages over the highest saddle": {"100 °C": {"r²SCAN": -18.1, "PBEsol": -18.9, "RPBE": -15.5, "optB86b-vdW": -16.7}, "400 °C": {"r²SCAN": -4.5, "PBEsol": -4.9, "RPBE": -3.1, "optB86b-vdW": -3.7}, "800 °C": {"r²SCAN": 1.8, "PBEsol": 1.6, "RPBE": 2.7, "optB86b-vdW": 2.3}}, "one guest atom's, with equilibrium vacancies": {"100 °C": {"r²SCAN": -60.6, "PBEsol": -64.5, "RPBE": -56.2, "optB86b-vdW": -60.1}, "400 °C": {"r²SCAN": -28.1, "PBEsol": -30.2, "RPBE": -25.6, "optB86b-vdW": -27.8}, "800 °C": {"r²SCAN": -13.0, "PBEsol": -14.3, "RPBE": -11.4, "optB86b-vdW": -12.8}}}, "the lowest form, in r²SCAN": {"form": "The guest is on a site of Re, 0.01 Å from its centre. Empty site: Re (2.7 Å from the guest).", "guest's nearest atoms' distances, Å": {"Re": [2.73, 2.73, 2.73, 2.73, 2.73, 2.74, 2.74, 2.76, 2.76, 2.77, 2.78]}, "guest's Bader charge, e": -0.88, "guest's Bader volume, Å³": 17.4, "guest's moment, μB": 0.0, "relaxation volume, Å³": -4.9, "atoms around the guest (x y z from it, Å)": "Re 1.37 -2.36 0.00; Re 1.41 -0.77 2.20; Re 1.41 -0.77 -2.20; Re -0.01 1.59 2.21; Re -0.01 1.59 -2.22; Re -1.39 -0.80 2.22; Re -1.39 -0.80 -2.22; Re -1.41 -2.37 0.00; Re 1.38 2.39 0.00; Re -2.77 -0.01 0.00; Re -1.38 2.41 0.00"}, "the highest saddle, in r²SCAN": {"on a hop in which": "the guest moves 2.69 Å", "guest's nearest atoms' distances, Å": {"Re": [2.57, 2.58, 2.58, 2.58, 3.01, 3.01, 3.01, 3.01]}, "guest's Bader charge, e": -0.72, "guest's Bader volume, Å³": 19.6, "guest's moment, μB": 0.0, "relaxation volume, Å³": -1.7, "atoms around the guest (x y z from it, Å)": "Re 2.23 0.41 -1.22; Re -0.76 2.13 1.22; Re 0.76 -2.14 -1.22; Re -2.24 -0.41 1.22; Re -0.63 -2.73 1.09; Re 0.62 2.73 -1.09; Re 2.05 1.91 1.09; Re -2.05 -1.91 -1.09; Re 0.65 -0.38 -3.30; Re -0.66 0.37 3.29"}, "path": {"about": "Energies here are r²SCAN's with the quicker settings, over form A, which is the lowest with the final ones. These hops can be repeated without end, and each round advances the guest by 2.23 Å along [0 0 1] on average.", "forms": {"A": {"energy, eV": 0.0, "form": "The guest is on a site of Re, 0.01 Å from its centre. Empty site: Re (2.7 Å from the guest)."}, "B": {"energy, eV": 0.08, "form": "The guest is on a site of Re, 0.03 Å from its centre. Empty site: Re (2.7 Å from the guest)."}}, "hops": [{"from": "A", "to": "B", "in which": "an atom of Re moves 2.66 Å", "top, eV": 2.04}, {"from": "B", "to": "B", "in which": "the guest moves 2.69 Å", "top, eV": 2.35}, {"from": "B", "to": "A", "in which": "an atom of Re moves 2.66 Å", "top, eV": 2.04}]}, "run_times": ["r²SCAN relaxation of the perfect supercell, in our DFT code (96 atoms): 49 s on 16 vCPUs (AMD EPYC).", "r²SCAN single points at the full cutoff, on the fine mesh with a search for lower electronic states, and on the coarse mesh, in our DFT code, 7 runs (95 to 96 atoms): 36 to 56 s each on one H100.", "single points in PBEsol, RPBE, optB86b-vdW, in our DFT code, 4 runs (95 to 96 atoms): 10 to 30 s each on one H100.", "relaxations of a reference crystal or molecule in each functional, in our DFT code, 4 runs (1 to 2 atoms): 10 to 21 s each on 8 vCPUs (AMD EPYC).", "a search for forms and paths with the learned potential PET-OMat-S 1.0, which only proposes structures (95 atoms): 155 s on 8 vCPUs (AMD EPYC).", "a stretch of the search for the lowest path, which is many r²SCAN relaxations and elastic bands, in our DFT code (95 atoms): 90 s on one H100.", "a search for single sites' forms with the learned potential PET-OMat-S 1.0, which only proposes structures, 2 runs (95 to 96 atoms): 48 to 129 s each on 4 vCPUs (AMD EPYC, Intel Xeon).", "r²SCAN relaxations of one site, in our DFT code, 2 runs (95 to 96 atoms): 41 to 71 s each on 8 vCPUs (AMD EPYC)."]}